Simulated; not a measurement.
{"material": "amorphous Al₀.₇Ta₀.₃O₁.₈ on monolayer MoTe₂", "family": "amorphous insulators on monolayer channels", "design": {"channel": "MoTe2", "host": "Al", "guest": "Ta", "share": 0.3, "nitrogen": 0}, "what": "one periodic stack of amorphous Al₀.₇Ta₀.₃O₁.₈ and monolayer MoTe₂, with two interfaces", "formula": "Al38Mo12Ta16H8O101Te24", "method": "A stack is periodic, with one perfect trigonal prismatic sheet of 12 formula units between the two faces of a film of the insulator. The film was melted and quenched alone by the learned potential PET-MAD, with every mass set to 25 u, and four hydrogens on each face, which extra anions balance (two H₂O in an oxide). Restraints kept it within 21 Å, the anions apart, and each hydrogen on an anion near its face. That potential, with D3's dispersion, laid the sheet on the film and set the stack's height. Then r²SCAN+rVV10 relaxed its atoms for up to about eight steps at Γ, and r²SCAN at one other k-point lined up the sheet and the film's middle by the potentials at their atoms. The insulator's edges are medians over 6 cells of the glass alone, which PET-MAD quenched and r²SCAN relaxed. They are from PBE0 with 1/ε∞ of exact exchange, in one snapshot of PET-MAD's zero-point and 300 K vibrations. The sheet is cut from the 2H crystal, as r²SCAN+rVV10 relaxes that. Its edges are the free sheet's in HSE06, each moved as spin–orbit coupling moves r²SCAN's. The code is our DFT code, but for the crystal, the spin–orbit shifts and the glass's ε∞, which are VASP's.", "check_against_measurements": {"summary": "This method failed its check, against 20 barriers for holes by photoemission on MoS₂ and WS₂ of one or more layers. A change of insulator was 1.31 eV off (root mean square), where 0.5 was allowed and predicting no change gives 1.28. The values were 1.0 eV off, and the worst, one each of TiO₂ and ZnO, 2.5 eV. Three changes of channel on silica were 0.95 eV off, against 0.57. Six conduction edges by internal photoemission were from 0.4 eV too low to 1.4 eV too high. These figures are from before hydrogen was tethered to the anions in the melt. The channel's gap, which the barrier for electrons subtracts, is unchecked, as are the density, the permittivity and the bonds.", "properties": {}}, "caveats": ["The barriers rest on the dipoles of the film's faces, which the potential and the assumed amount of hydrogen set, and the standard errors leave that out. The potential feels no long-range field, and nothing keeps a film unpolarised. So a stack's barriers are for the film's middle, between faces whose own can differ by 2 eV. An insulator that is grown on a sheet may meet it quite differently, and its screening of the sheet's gap isn't included.", "A stack has a gap if r²SCAN gives it over 0.3 eV at its one k-point. The others are averaged in, and the mean is unsound if they are the majority.", "By our own rule, a cell is partly crystallised if its cations' strongest Bragg peak is over half a perfect crystal's. Glassy ones have 0.15 to 0.4 of it, and some lie between.", "The hybrid's gaps of these glasses can miss those of real films by about 2 eV either way. Silica's is 9.9 eV against a measured 8.9 (Afanas'ev and Stesmans, 2000).", "The quick quench leaves defects in some films, such as molecules of water, or silicon with under four anions."], "this_stack": {"electron_barrier_ev": 1.116, "hole_barrier_ev": 4.154, "r2scan_gap_at_one_k_point_ev": 1.261}, "mean_of_all_stacks": {"electron_barrier_ev": 1.264, "hole_barrier_ev": 4.007, "percent_with_a_gap": 100.0}, "partly_crystallised": false, "strongest_bragg_peak_of_the_cations": 0.157, "closest_pair_across_without_hydrogen": {"atoms": "Te–O", "angstrom": 3.07}, "hydrogens_on_no_anion": 0, "oxygens_with_two_or_more_hydrogens": 0, "quench_ps": 13.8, "structure_from_learned_potential": {"lattice_angstrom": [[12.271, 0.0, 0.0], [-6.135, 10.627, 0.0], [0.0, 0.0, 28.814]], "sites_fractional": [["Mo", 0.1822, 0.6756, 0.0641], ["Te", 0.85, 0.3417, 0.0022], ["Te", 0.8482, 0.342, 0.1265], ["Mo", 0.3516, 0.0095, 0.0629], ["Te", 0.0154, 0.6744, 0.0014], ["Te", 0.0157, 0.6749, 0.1265], ["Mo", 0.1828, 0.1766, 0.0645], ["Te", 0.8484, 0.8426, 0.0021], ["Te", 0.85, 0.842, 0.1267], ["Mo", 0.3495, 0.508, 0.0645], ["Te", 0.0161, 0.176, 0.0024], ["Te", 0.0161, 0.1761, 0.1274], ["Mo", 0.5162, 0.8422, 0.0646], ["Te", 0.1831, 0.5081, 0.0023], ["Te", 0.1839, 0.5107, 0.1268], ["Mo", 0.5152, 0.3411, 0.0643], ["Te", 0.1827, 0.01, 0.0015], ["Te", 0.1851, 0.0073, 0.1241], ["Mo", 0.6828, 0.6755, 0.0644], ["Te", 0.3485, 0.341, 0.0024], ["Te", 0.3495, 0.3416, 0.1271], ["Mo", 0.8491, 0.0093, 0.065], ["Te", 0.516, 0.6752, 0.0026], ["Te", 0.5161, 0.6753, 0.1266], ["Mo", 0.6824, 0.175, 0.0643], ["Te", 0.3497, 0.8407, 0.0015], ["Te", 0.3495, 0.8433, 0.1258], ["Mo", 0.8491, 0.5087, 0.064], ["Te", 0.5176, 0.1767, 0.0012], ["Te", 0.5155, 0.1741, 0.1265], ["Mo", 0.0151, 0.8409, 0.0635], ["Te", 0.6814, 0.5084, 0.0019], ["Te", 0.6819, 0.5079, 0.1264], ["Mo", 0.0164, 0.3427, 0.0649], ["Te", 0.6829, 0.0082, 0.0023], ["Te", 0.6811, 0.0083, 0.1276], ["O", 0.7164, 0.5028, 0.7654], ["Ta", 0.3461, 0.6416, 0.3331], ["O", 0.1677, 0.4645, 0.625], ["O", 0.5484, 0.2692, 0.7304], ["O", 0.2496, 0.6479, 0.3812], ["O", 0.6967, 0.9656, 0.2714], ["Ta", 0.7614, 0.6919, 0.2742], ["O", 0.0927, 0.9291, 0.7249], ["O", 0.3846, 0.5126, 0.916], ["O", 0.5109, 0.6303, 0.4912], ["Al", 0.2546, 0.4115, 0.2737], ["Al", 0.1239, 0.4292, 0.821], ["Al", 0.8032, 0.1312, 0.5885], ["Al", 0.2695, 0.3951, 0.8829], ["Al", 0.052, 0.7291, 0.6097], ["Al", 0.4791, 0.2693, 0.5788], ["Ta", 0.3497, 0.8785, 0.6685], ["O", 0.379, 0.3406, 0.7652], ["Al", 0.8423, 0.5618, 0.5323], ["O", 0.2572, 0.2514, 0.8904], ["Al", 0.2123, 0.9359, 0.7619], ["O", 0.4697, 0.7958, 0.2181], ["O", 0.5173, 0.7432, 0.3118], ["O", 0.0945, 0.0508, 0.5185], ["O", 0.7726, 0.561, 0.2445], ["O", 0.0126, 0.2429, 0.4734], ["O", 0.9265, 0.1808, 0.6395], ["Ta", 0.1435, 0.6804, 0.7657], ["O", 0.423, 0.3435, 0.3675], ["O", 0.8148, 0.1221, 0.7262], ["O", 0.6922, 0.0162, 0.4247], ["Ta", 0.3822, 0.6287, 0.7015], ["O", 0.8159, 0.2168, 0.2504], ["Ta", 0.3423, 0.4509, 0.6131], ["O", 0.844, 0.4375, 0.499], ["Al", 0.8117, 0.0449, 0.6776], ["O", 0.7884, 0.4144, 0.6779], ["O", 0.3332, 0.2233, 0.676], ["Al", 0.6607, 0.6338, 0.4736], ["Al", 0.1548, 0.184, 0.2559], ["O", 0.6155, 0.2579, 0.3908], ["Al", 0.9681, 0.321, 0.2453], ["Al", 0.1067, 0.5374, 0.5863], ["O", 0.2357, 0.6737, 0.5539], ["O", 0.9454, 0.7533, 0.643], ["O", 0.5495, 0.5376, 0.8292], ["Al", 0.2069, 0.0131, 0.5424], ["O", 0.1927, 0.2766, 0.6167], ["O", 0.1253, 0.1024, 0.3081], ["O", 0.0948, 0.0189, 0.6311], ["O", 0.4443, 0.9771, 0.3761], ["O", 0.2941, 0.7459, 0.2975], ["Al", 0.1889, 0.6423, 0.4368], ["Al", 0.4643, 0.1981, 0.6798], ["O", 0.1184, 0.3908, 0.8835], ["O", 0.0407, 0.4228, 0.5429], ["O", 0.5411, 0.0912, 0.2479], ["Al", 0.4183, 0.4889, 0.7925], ["O", 0.6076, 0.4928, 0.4402], ["O", 0.3184, 0.5008, 0.5537], ["O", 0.3162, 0.1439, 0.5807], ["O", 0.5467, 0.3057, 0.8255], ["Al", 0.2791, 0.295, 0.7163], ["O", 0.2754, 0.8422, 0.736], ["O", 0.6973, 0.7502, 0.4296], ["O", 0.7379, 0.4417, 0.573], ["O", 0.0068, 0.4616, 0.2228], ["O", 0.7894, 0.2234, 0.4946], ["O", 0.1915, 0.7863, 0.6446], ["O", 0.9244, 0.1093, 0.3387], ["O", 0.7854, 0.9702, 0.4895], ["Al", 0.4394, 0.2333, 0.7792], ["Ta", 0.0706, 0.9185, 0.2918], ["O", 0.1154, 0.2196, 0.7077], ["Al", 0.716, 0.3744, 0.7351], ["O", 0.1246, 0.8013, 0.7985], ["O", 0.449, 0.3933, 0.5939], ["O", 0.9202, 0.1231, 0.555], ["O", 0.0929, 0.0362, 0.2277], ["O", 0.7348, 0.8881, 0.3643], ["O", 0.4266, 0.218, 0.4552], ["O", 0.941, 0.0094, 0.4289], ["Al", 0.4112, 0.5863, 0.4409], ["O", 0.9957, 0.3774, 0.6998], ["O", 0.5599, 0.2644, 0.6306], ["Al", 0.6894, 0.0557, 0.4874], ["O", 0.3148, 0.0865, 0.779], ["O", 0.2265, 0.9378, 0.2733], ["O", 0.7057, 0.0042, 0.6302], ["O", 0.0145, 0.5604, 0.6291], ["Ta", 0.9655, 0.3701, 0.4867], ["O", 0.5555, 0.2329, 0.5335], ["O", 0.2825, 0.4512, 0.8238], ["O", 0.7882, 0.5407, 0.87], ["O", 0.7734, 0.6432, 0.5108], ["O", 0.8947, 0.8558, 0.2719], ["O", 0.0027, 0.6412, 0.5529], ["Al", 0.1548, 0.7596, 0.5255], ["O", 0.0155, 0.304, 0.7915], ["Al", 0.5746, 0.932, 0.5917], ["O", 0.3121, 0.9947, 0.5085], ["O", 0.6622, 0.0414, 0.5487], ["O", 0.1855, 0.7067, 0.2197], ["O", 0.1379, 0.8607, 0.5666], ["O", 0.7771, 0.2637, 0.5902], ["Al", 0.6309, 0.7251, 0.3692], ["Ta", 0.3859, 0.662, 0.53], ["Al", 0.7657, 0.0113, 0.3278], ["O", 0.4702, 0.6504, 0.3865], ["Ta", 0.659, 0.4761, 0.8248], ["Ta", 0.0778, 0.308, 0.6631], ["O", 0.3006, 0.4318, 0.6866], ["O", 0.316, 0.4315, 0.4348], ["O", 0.5563, 0.0738, 0.4646], ["Al", 0.2926, 0.3614, 0.3823], ["Al", 0.7281, 0.3042, 0.5339], ["Ta", 0.0326, 0.07, 0.3701], ["O", 0.1367, 0.5754, 0.8137], ["Al", 0.6734, 0.1032, 0.2708], ["O", 0.4405, 0.6133, 0.6385], ["O", 0.6877, 0.101, 0.3353], ["O", 0.5144, 0.7895, 0.5612], ["O", 0.3025, 0.314, 0.2505], ["O", 0.0894, 0.2922, 0.2603], ["O", 0.3855, 0.0393, 0.6834], ["O", 0.4632, 0.6083, 0.7517], ["Al", 0.2315, 0.1595, 0.6268], ["O", 0.4438, 0.929, 0.6137], ["Ta", 0.5935, 0.0875, 0.3939], ["O", 0.1665, 0.2121, 0.3914], ["O", 0.0002, 0.6032, 0.7294], ["Al", 0.8947, 0.266, 0.7531], ["O", 0.2327, 0.6068, 0.7246], ["O", 0.0373, 0.9173, 0.3571], ["Al", 0.7277, 0.3553, 0.6226], ["Al", 0.4529, 0.1147, 0.4905], ["Al", 0.1738, 0.7736, 0.2722], ["Al", 0.7689, 0.9198, 0.428], ["O", 0.1537, 0.7382, 0.4676], ["O", 0.4473, 0.8006, 0.6904], ["O", 0.8022, 0.33, 0.7665], ["O", 0.8589, 0.9322, 0.6833], ["Ta", 0.9912, 0.9027, 0.6742], ["O", 0.0612, 0.4862, 0.4424], ["Ta", 0.5247, 0.3361, 0.4123], ["Ta", 0.9674, 0.0848, 0.4998], ["Al", 0.9589, 0.4968, 0.6841], ["O", 0.3016, 0.5661, 0.2624], ["Al", 0.3192, 0.7045, 0.2368], ["O", 0.3303, 0.6617, 0.4672], ["O", 0.0237, 0.7421, 0.2906], ["O", 0.2791, 0.4518, 0.3348], ["O", 0.6901, 0.6505, 0.3326], ["O", 0.6491, 0.7159, 0.2409], ["Al", 0.582, 0.8102, 0.2566], ["H", 0.1381, 0.0254, 0.2022], ["H", 0.4581, 0.0438, 0.2609], ["H", 0.0745, 0.5495, 0.2216], ["H", 0.7103, 0.4839, 0.2302], ["H", 0.8786, 0.5833, 0.8683], ["H", 0.4522, 0.5816, 0.8999], ["H", 0.2069, 0.1806, 0.8708], ["H", 0.0438, 0.3218, 0.8965]]}, "structure_after_r2scan": {"lattice_angstrom": [[12.271, 0.0, 0.0], [-6.135, 10.627, 0.0], [0.0, 0.0, 28.814]], "sites_fractional": [["Mo", 0.2503, 0.7303, 0.0665], ["Te", 0.9197, 0.3931, 0.0041], ["Te", 0.9159, 0.3923, 0.1287], ["Mo", 0.4222, 0.0622, 0.0649], ["Te", 0.0842, 0.7266, 0.0029], ["Te", 0.0827, 0.729, 0.1286], ["Mo", 0.2528, 0.2304, 0.0663], ["Te", 0.9179, 0.8953, 0.0025], ["Te", 0.9171, 0.8921, 0.128], ["Mo", 0.4195, 0.56, 0.0663], ["Te", 0.0854, 0.229, 0.0044], ["Te", 0.0847, 0.2257, 0.1294], ["Mo", 0.5829, 0.8919, 0.0655], ["Te", 0.2498, 0.5604, 0.0058], ["Te", 0.2537, 0.5642, 0.1291], ["Mo", 0.5835, 0.3916, 0.0659], ["Te", 0.2525, 0.0627, 0.0035], ["Te", 0.2533, 0.0601, 0.1259], ["Mo", 0.7522, 0.7285, 0.0648], ["Te", 0.4187, 0.3945, 0.0035], ["Te", 0.4197, 0.3945, 0.1294], ["Mo", 0.9187, 0.0602, 0.0662], ["Te", 0.5833, 0.7256, 0.003], ["Te", 0.5873, 0.7277, 0.1274], ["Mo", 0.7505, 0.2265, 0.066], ["Te", 0.4173, 0.8931, 0.0028], ["Te", 0.4194, 0.8968, 0.1281], ["Mo", 0.9197, 0.5606, 0.0659], ["Te", 0.5869, 0.2285, 0.0025], ["Te", 0.5849, 0.2266, 0.1289], ["Mo", 0.0823, 0.8923, 0.0648], ["Te", 0.7516, 0.5593, 0.0037], ["Te", 0.751, 0.5608, 0.1274], ["Mo", 0.084, 0.3929, 0.0677], ["Te", 0.7513, 0.0597, 0.0038], ["Te", 0.7494, 0.0578, 0.1284], ["O", 0.6983, 0.4881, 0.767], ["Ta", 0.3402, 0.6326, 0.3318], ["O", 0.1455, 0.4484, 0.622], ["O", 0.5259, 0.2596, 0.7284], ["O", 0.2311, 0.6304, 0.3774], ["O", 0.687, 0.9504, 0.2706], ["Ta", 0.7705, 0.6768, 0.2784], ["O", 0.0704, 0.9127, 0.7216], ["O", 0.3752, 0.542, 0.9125], ["O", 0.4955, 0.6224, 0.4905], ["Al", 0.2348, 0.3995, 0.2736], ["Al", 0.103, 0.417, 0.8211], ["Al", 0.7812, 0.116, 0.586], ["Al", 0.2651, 0.4106, 0.884], ["Al", 0.0311, 0.7145, 0.6069], ["Al", 0.456, 0.252, 0.5766], ["Ta", 0.3281, 0.8654, 0.6667], ["O", 0.3531, 0.3252, 0.7633], ["Al", 0.8209, 0.5465, 0.5302], ["O", 0.2797, 0.28, 0.8911], ["Al", 0.1893, 0.9208, 0.7592], ["O", 0.4723, 0.7652, 0.2165], ["O", 0.5186, 0.7164, 0.3103], ["O", 0.0738, 0.0361, 0.5175], ["O", 0.7933, 0.5467, 0.2557], ["O", 0.993, 0.2294, 0.4719], ["O", 0.9047, 0.1652, 0.6369], ["Ta", 0.1186, 0.6648, 0.7637], ["O", 0.4084, 0.325, 0.365], ["O", 0.797, 0.1087, 0.7239], ["O", 0.6721, 0.0009, 0.4227], ["Ta", 0.3558, 0.6106, 0.6993], ["O", 0.7958, 0.2054, 0.2524], ["Ta", 0.3172, 0.4332, 0.6104], ["O", 0.8213, 0.4225, 0.4966], ["Al", 0.7913, 0.0302, 0.6753], ["O", 0.7655, 0.4015, 0.6762], ["O", 0.3085, 0.2075, 0.6741], ["Al", 0.6456, 0.6238, 0.4714], ["Al", 0.134, 0.1721, 0.2529], ["O", 0.6047, 0.2473, 0.3908], ["Al", 0.9466, 0.3171, 0.2506], ["Al", 0.0836, 0.5214, 0.5836], ["O", 0.2125, 0.6564, 0.5514], ["O", 0.9225, 0.7369, 0.6396], ["O", 0.5244, 0.5185, 0.8272], ["Al", 0.1862, 0.9971, 0.5396], ["O", 0.1685, 0.2595, 0.6145], ["O", 0.1021, 0.0983, 0.3072], ["O", 0.0719, 0.0023, 0.6287], ["O", 0.4223, 0.9692, 0.3752], ["O", 0.3219, 0.759, 0.2978], ["Al", 0.1699, 0.6268, 0.4329], ["Al", 0.4419, 0.1859, 0.6783], ["O", 0.108, 0.39, 0.8835], ["O", 0.0159, 0.4066, 0.5406], ["O", 0.5159, 0.0559, 0.2449], ["Al", 0.3943, 0.474, 0.7912], ["O", 0.594, 0.4819, 0.4391], ["O", 0.2973, 0.4848, 0.5507], ["O", 0.2939, 0.1264, 0.5791], ["O", 0.5218, 0.286, 0.8236], ["Al", 0.2528, 0.2777, 0.7147], ["O", 0.2526, 0.8267, 0.7337], ["O", 0.6789, 0.7378, 0.4276], ["O", 0.7178, 0.4275, 0.5712], ["O", 0.983, 0.4704, 0.2471], ["O", 0.7682, 0.2087, 0.4927], ["O", 0.1705, 0.7747, 0.642], ["O", 0.9086, 0.1055, 0.3414], ["O", 0.7648, 0.956, 0.4877], ["Al", 0.4156, 0.2195, 0.7774], ["Ta", 0.0823, 0.9196, 0.2965], ["O", 0.0892, 0.2012, 0.7055], ["Al", 0.6941, 0.3631, 0.7341], ["O", 0.1024, 0.788, 0.7959], ["O", 0.4245, 0.3756, 0.5917], ["O", 0.8976, 0.1082, 0.5526], ["O", 0.0985, 0.0228, 0.2295], ["O", 0.725, 0.8779, 0.3623], ["O", 0.4118, 0.2093, 0.4535], ["O", 0.9236, 0.9977, 0.4284], ["Al", 0.3992, 0.5779, 0.4394], ["O", 0.9716, 0.3621, 0.697], ["O", 0.5368, 0.2502, 0.6287], ["Al", 0.6692, 0.0408, 0.4851], ["O", 0.2927, 0.0719, 0.7752], ["O", 0.2437, 0.9507, 0.2784], ["O", 0.6838, 0.9899, 0.6282], ["O", 0.9953, 0.5471, 0.6274], ["Ta", 0.9438, 0.3552, 0.4838], ["O", 0.5348, 0.2176, 0.5319], ["O", 0.261, 0.4426, 0.8221], ["O", 0.7399, 0.51, 0.8776], ["O", 0.7557, 0.6317, 0.5098], ["O", 0.903, 0.8413, 0.2791], ["O", 0.9811, 0.6237, 0.5506], ["Al", 0.1311, 0.7398, 0.5223], ["O", 0.9956, 0.295, 0.7896], ["Al", 0.5523, 0.9183, 0.5899], ["O", 0.2925, 0.9836, 0.5052], ["O", 0.6404, 0.0254, 0.5465], ["O", 0.1935, 0.714, 0.2238], ["O", 0.1172, 0.8436, 0.563], ["O", 0.7544, 0.2482, 0.5886], ["Al", 0.6165, 0.7141, 0.364], ["Ta", 0.3656, 0.6469, 0.5277], ["Al", 0.7541, 0.0026, 0.3267], ["O", 0.4577, 0.6495, 0.3863], ["Ta", 0.6331, 0.456, 0.8259], ["Ta", 0.0552, 0.2931, 0.6613], ["O", 0.2706, 0.4131, 0.6846], ["O", 0.3175, 0.4221, 0.4334], ["O", 0.537, 0.0594, 0.4628], ["Al", 0.2839, 0.3507, 0.3808], ["Al", 0.7074, 0.2895, 0.5319], ["Ta", 0.0218, 0.0666, 0.37], ["O", 0.1127, 0.562, 0.8118], ["Al", 0.6527, 0.082, 0.2682], ["O", 0.4155, 0.5936, 0.6368], ["O", 0.6649, 0.0813, 0.3334], ["O", 0.4881, 0.7728, 0.5616], ["O", 0.2817, 0.3021, 0.25], ["O", 0.0695, 0.2852, 0.2589], ["O", 0.3682, 0.0272, 0.6821], ["O", 0.4383, 0.5908, 0.7488], ["Al", 0.2079, 0.1431, 0.6244], ["O", 0.4229, 0.9181, 0.6121], ["Ta", 0.5747, 0.0742, 0.3916], ["O", 0.1508, 0.2085, 0.3931], ["O", 0.9751, 0.5884, 0.7273], ["Al", 0.8734, 0.2517, 0.7516], ["O", 0.206, 0.5909, 0.7215], ["O", 0.0527, 0.9277, 0.3616], ["Al", 0.7048, 0.3405, 0.6208], ["Al", 0.4339, 0.1021, 0.4875], ["Al", 0.1996, 0.7884, 0.2764], ["Al", 0.7514, 0.9066, 0.4257], ["O", 0.1353, 0.7227, 0.4645], ["O", 0.4223, 0.783, 0.6876], ["O", 0.7772, 0.3118, 0.7637], ["O", 0.836, 0.9156, 0.6806], ["Ta", 0.9678, 0.8853, 0.6713], ["O", 0.0411, 0.4717, 0.44], ["Ta", 0.5123, 0.3256, 0.4107], ["Ta", 0.9474, 0.0701, 0.4975], ["Al", 0.936, 0.4827, 0.6821], ["O", 0.2813, 0.5561, 0.265], ["Al", 0.3216, 0.6975, 0.2348], ["O", 0.3085, 0.6431, 0.4649], ["O", 0.0511, 0.7495, 0.2986], ["O", 0.2701, 0.4405, 0.3344], ["O", 0.6888, 0.6382, 0.3352], ["O", 0.6659, 0.7048, 0.2416], ["Al", 0.5871, 0.7891, 0.2552], ["H", 0.1595, 0.0231, 0.2077], ["H", 0.437, 0.0359, 0.2591], ["H", 0.0585, 0.5452, 0.235], ["H", 0.8573, 0.5271, 0.2512], ["H", 0.821, 0.5401, 0.8915], ["H", 0.462, 0.5644, 0.9106], ["H", 0.2154, 0.1959, 0.8838], ["H", 0.0466, 0.3677, 0.9078]]}, "definitions": "The barrier for holes is the channel's valence edge less the insulator's, and that for electrons is the insulator's conduction edge less the channel's. By our own rule, the glass's valence edge passes over one filled level for every 20 anions, which in oxides usually puts it 0.2 to 0.7 eV under the highest, and with nitrogen can put it further. Its conduction edge passes over up to as many empty levels that are spread over fewer than ten atoms.", "run_times": ["r²SCAN and HSE06 on the channel in our DFT code, 2 runs (3 to 12 atoms): 17 to 235 s each on 16 vCPUs (AMD EPYC, Intel Xeon).", "melt, quench and vibrations of the glass with PET-MAD, 6 runs (112 atoms): 2,034 to 2,178 s each on 4 vCPUs (AMD EPYC).", "r²SCAN relaxation of the glass in our DFT code, 6 runs (112 atoms): 104 to 454 s each on 16 vCPUs (AMD EPYC, Intel Xeon).", "levels of the glass in our DFT code, once with HSE06 and twice with dielectric-dependent PBE0, 6 runs (112 atoms): 170 to 621 s each on 16 vCPUs (AMD EPYC, Intel Xeon).", "melt and quench of the film with PET-MAD, 16 runs (163 atoms): 2,739 to 3,248 s each on 4 vCPUs (AMD EPYC).", "relaxation of the sheet on the film with PET-MAD and D3, 16 runs (199 atoms): 315 to 907 s each on 4 vCPUs (AMD EPYC, Intel Xeon).", "r²SCAN+rVV10 relaxation of the stack in our DFT code, 16 runs (199 atoms): 102 to 354 s each on 16 vCPUs (AMD EPYC, Intel Xeon)."]}